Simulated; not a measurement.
{"formula": "CsLiAg2Cl4", "space_group": "I-42m", "property": "electric field gradients and quadrupole couplings", "method": {"name": "r²SCAN+rVV10", "program": "dft", "known_error": "In our tests on 74 crystals, 83 quadrupole couplings of various elements lay typically 10% from the measured ones, and within 25% four times in five, though small ones can be far off."}, "notes": ["The gradients are for atoms at rest. Vzz is the tensor's principal value of largest size. A coupling is the size of eQVzz/h, for the isotope's tabulated quadrupole moment Q (Stone, IAEA, INDC(NDS)-0833, 2021).", "The remaining notes are on the crystal's structure and ground state.", "r²SCAN+rVV10 puts Cu's and Ag's filled d levels too high, so such a compound's gap is typically 1 to 2 eV too narrow, and can close."], "values": {"sites": {"Cs": {"Vzz_1e21_V_per_m2": -3.04, "asymmetry": 0.0, "isotope": "133Cs", "quadrupole_coupling_size_MHz": 0.252, "highest_NQR_line_MHz": 0.054}, "Li": {"Vzz_1e21_V_per_m2": -0.015, "asymmetry": 0.0, "isotope": "7Li", "quadrupole_coupling_size_MHz": 0.015, "highest_NQR_line_MHz": 0.007}, "Ag": {"Vzz_1e21_V_per_m2": 11.8, "asymmetry": 0.0}, "Cl": {"Vzz_1e21_V_per_m2": 8.8, "asymmetry": 0.54, "Vzz_axis": "at right angles to c", "isotope": "35Cl", "quadrupole_coupling_size_MHz": 17.4, "highest_NQR_line_MHz": 9.11}}}, "structure": {"cell": {"a": 6.934, "c": 8.631}, "sites": [["Cs", "2a", 0, 0, 0], ["Li", "2b", 0, 0, 0.5], ["Ag", "4d", 0, 0.5, 0.25], ["Cl", "8i", 0.1921, 0.1921, 0.3398]], "relaxed_in": "r²SCAN+rVV10", "starting_structure": "a calculated one from the Alexandria database"}, "ground_state": {"method": "r²SCAN+rVV10", "program": "dft", "energy_above_hull_meV_per_atom": 53, "magnetic_order": "none"}, "notes_on_the_results": {"notes": ["By Löwdin's projections, Cl's p orbital along the axis of Vzz holds 1.81 electrons, and the two across it 1.89 each on average. These counts move charge from anions to cations, so they compare only between sites with like neighbours, and to about 0.03 electron. In our tests an imbalance of under 0.2 electron followed the gradient poorly."]}, "run_times": {"this_property": ["r²SCAN+rVV10 single point with electric field gradients (8 atoms, 192 k-points): 18 s on 4 vCPUs (Intel Xeon).", "r²SCAN+rVV10 single point (8 atoms, 192 k-points): 23 s on 4 vCPUs (Intel Xeon).", "Together these used 2.7 vCPU-minutes."]}}